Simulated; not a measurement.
{"formula": "K2PbSnSb2", "space_group": "P3m1", "property": "Mössbauer parameters", "of": {"nucleus": "119Sn"}, "method": {"name": "r²SCAN+rVV10", "program": "dft", "known_error": "In our tests its isomer shifts missed 27 measured ones by 0.12 mm/s on average, and its splittings were typically a quarter off, and too large for tin(II)."}, "notes": ["The parameters are for atoms at rest. Velocities are for the γ ray of 23.87 keV. The splitting has the sign of eQVzz, for the excited level's tabulated quadrupole moment Q of −132 mb (Stone, IAEA, INDC(NDS)-0833, 2021).", "The isomer shift is against CaSnO₃ or SnO₂, from the density at the nucleus by a straight line that is fitted to the measured shifts of 27 sites. How well it ranks similar crystals hasn't been tested.", "Spin–orbit coupling is left out, which can move the gradients at and beside Pb, Sn and Sb. In our tests it moved some heavy elements' by next to nothing, and Bi's in Bi₂Se₃ by over half.", "The remaining notes are on the crystal's structure and ground state.", "Without spin–orbit coupling, the gap in r²SCAN+rVV10 of a compound of Pb, Bi or Po can be far wider than the real one, as it is in PbTe and Bi₂Te₃."], "structure": {"cell": {"a": 5.586, "c": 7.232}, "sites": [["K", "1a", 0, 0, 0], ["K", "1a", 0, 0, 0.4946], ["Pb", "1b", "1/3", "2/3", 0.7117], ["Sn", "1c", "2/3", "1/3", 0.2102], ["Sb", "1b", "1/3", "2/3", 0.2707], ["Sb", "1c", "2/3", "1/3", 0.7869]], "relaxed_in": "r²SCAN+rVV10", "starting_structure": "a calculated one from the Open Quantum Materials Database"}, "values": {"sites": {"Sn": {"isomer_shift_mm_per_s": 3.02, "quadrupole_splitting_mm_per_s": 0.18, "Vzz_1e21_V_per_m2": -2.17, "asymmetry": 0, "Vzz_axis": "along c (towards a neighbouring Sb)"}}}, "ground_state": {"method": "r²SCAN+rVV10", "program": "dft", "energy_above_hull_meV_per_atom": 93, "magnetic_order": "none"}, "notes_on_the_results": {"notes": ["By Löwdin's projections, Sn's valence shell holds 1.78 s and 2.45 p electrons, of which the p orbital along the axis of Vzz holds 0.81 electrons, and the two across it 0.82 each on average. These counts move charge from anions to cations, so they compare only between sites with like neighbours, and to about 0.03 electron. In our tests an imbalance of under 0.2 electron followed the gradient poorly. In a few test crystals an s electron was worth about +3.6 mm/s of shift, and a p electron −0.4.", "The remaining notes are on the crystal's structure and ground state.", "Spin–orbit coupling takes the ground state's density of states at the Fermi level from 0.00 to 0.13 per eV per atom."]}, "run_times": {"this_property": ["r²SCAN+rVV10 single point with electric field gradients (6 atoms, 240 k-points): 19 s on 4 vCPUs (Intel Xeon).", "r²SCAN+rVV10 single point (6 atoms, 240 k-points): 23 s on 4 vCPUs (Intel Xeon).", "Together these used 2.8 vCPU-minutes."]}}